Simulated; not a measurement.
{"formula": "MgCd2ZnO4", "space_group": "Imma", "property": "point defect", "of": {"defect": "N on O's site", "site": ["O", "8i", 0.2314, 0.25, 0.4894]}, "method": {"name": "HSE06 supercell at one k-point, with the atoms held where r²SCAN left them after a search in PBEsol, and corrected for its size", "program": "VASP 6.6.1, with our DFT code for the band gap and the permittivities, and pydefect 0.10.1 for the correction", "known_error": "Only two deep acceptors' levels were checked, which were 0.06 and 0.13 eV deeper than measured."}, "notes": ["Charges from +1 to −1 were calculated, in a supercell of 96 atoms whose images lie 11.0 Å apart. There, at one mean-value k-point, away from Γ, VASP relaxed eleven defect structures with PBEsol, and then, with r²SCAN, the best at each charge that the defect held. A relaxation stops, often at its first step in the second functional, once it is predicted to gain under 4 meV more in the first or 8 meV in the second, and that gain is counted. One that runs out of steps may have up to 50 meV left. The size correction (after Kumagai and Oba) uses a static permittivity of 17.7 to 18.5 by axis. Of two sites it is on the one that is lowest at a charge of −1, by 0.18 eV in PBEsol. Its other charges were started only there, and on another site its levels may differ.", "Each charge's spin was chosen at a k-point that splits degenerate levels, and in PBEsol unless another came close there, so a higher one may be the true one. Only the nearest neighbours are listed, so longer bonds may be left out.", "The remaining notes are on the crystal's structure and ground state.", "The gap of an oxide of Zn, Cd, In or tetravalent Sn in r²SCAN is often half the real one."], "values": {"host_band_gap_eV": 1.92, "stable_charges": [1, 0, -1], "transition_levels": [{"charges": "+1/0", "above_valence_band_eV": 0.57, "below_conduction_band_eV": 1.35}, {"charges": "0/-1", "above_valence_band_eV": 1.02, "below_conduction_band_eV": 0.9}]}, "structure": {"cell": {"a": 6.327, "b": 6.345, "c": 8.975}, "sites": [["Mg", "4c", 0.25, 0.25, 0.25], ["Cd", "4a", 0, 0, 0], ["Cd", "4d", 0.25, 0.25, 0.75], ["Zn", "4b", 0, 0, 0.5], ["O", "8h", 0, 0.0206, 0.2577], ["O", "8i", 0.2314, 0.25, 0.4894]], "relaxed_in": "r²SCAN", "starting_structure": "a calculated one from the Alexandria database"}, "ground_state": {"method": "r²SCAN", "program": "our DFT code", "energy_above_hull_meV_per_atom": 77, "magnetic_order": "none"}, "notes_on_the_results": {"notes": ["VASP then ran HSE06 on four of the defect's structures and on the perfect cell, with the atoms held. Those are the states that were stable in r²SCAN or might become so, and the hybrid hasn't tested any other charge. The valence-band top is the perfect cell's highest level, moved by r²SCAN's step from its k-point to the true top, and the gap of 1.9 eV is HSE06's by our DFT code.", "As the Fermi level rises through the gap, the defect's charge goes from +1 to 0, then −1. (+1/0) lies 0.57 eV above the valence-band top and 1.35 eV below the conduction-band bottom. (0/−1) lies 1.02 eV above the valence-band top and 0.90 eV below the conduction-band bottom.", "Counting from the valence-band top, the study from r²SCAN's energies, in the same gap, has (+1/0) at 0.91 eV; (0/−1) at 1.28 eV.", "At a charge of −1, it has 2 Zn at 2.07 Å, 1 Mg at 2.19 Å and 3 Cd at 2.28 Å, where O had 1 Mg at 2.15 Å, 2 Zn at 2.16 Å and 3 Cd at 2.33 Å. At a charge of 0, with one unpaired electron and 55% of the atoms' spin on one N, it has 2 Zn at 2.15 Å, 1 Mg at 2.22 Å and 3 Cd at 2.33 Å, where O had 1 Mg at 2.15 Å, 2 Zn at 2.16 Å and 3 Cd at 2.33 Å. At a charge of +1, with two unpaired electrons and 52% of the atoms' spin on one N, it has 2 Zn at 2.17 Å, 1 Mg at 2.23 Å and 3 Cd at 2.38 Å, where O had 1 Mg at 2.15 Å, 2 Zn at 2.16 Å and 3 Cd at 2.33 Å."]}, "run_times": {"this_property": ["Our DFT code, r²SCAN single point (16 atoms, 4×4×4 k-mesh): 14 s on 4 vCPUs (Intel Xeon Platinum 8488C).", "Our DFT code, HSE06 single point with band energies, 2 runs (16 atoms, 75 k-points): 45 s (bands at 3 k-points) and 59 s (bands at 1 k-point) on 16 vCPUs (AMD EPYC).", "Our DFT code, r²SCAN single point with band energies (16 atoms, 5×5×5 k-mesh, bands at 4 k-points): 6 s on 16 vCPUs (AMD EPYC).", "Our DFT code, r²SCAN DFPT Γ-point phonons, permittivity and Born charges with their ground state (16 atoms, 5×5×5 k-mesh, 7×7×7 k-mesh for the density and further k-points of its own for the field's response): 96 s on 16 vCPUs (AMD EPYC).", "pydefect, finite-size charge corrections, 20 runs: 2 to 4 s each on 4 vCPUs, summing to 51 s.", "Its runs, timed or not, include those on the perfect crystal, and the semilocal search for the defect's structures."]}}